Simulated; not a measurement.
{"formula": "La3CoTe", "space_group": "Pnma", "property": "relaxed structure and formation energy", "method": {"name": "r²SCAN+rVV10", "program": "dft"}, "notes": ["A learned potential took the relaxation's first steps, and DFT finished it. No distortion of lower symmetry was looked for, except any that an order of spins or orbitals brings, so the crystal may be unstable against one.", "The values with spin–orbit coupling rest on a further run, with no atom moved. All the others leave it out.", "The hull is built from a list of measured and predicted phases of these elements, in the same method. Most of those were relaxed by a learned potential and then loosely by DFT, which in a few left the potential's cell as it was.", "In our tests the cohesive energies of 22 transition metals missed by 0.4 eV per atom on average, and a compound carries its elements' errors in proportion.", "The states at the Fermi level are averaged over about 0.1 eV.", "A label such as La1 counts that element's sites, in the structure's order.", "Our list of phases has no other structure of this formula, so none was compared."], "values": {"formation_energy_eV_per_atom": -0.774, "energy_above_hull_meV_per_atom": 0, "cohesive_energy_eV_per_atom": 4.81, "band_gap_eV": 0.0, "states_at_fermi_level_per_eV_per_atom": 0.41, "unenhanced_sommerfeld_coefficient_mJ_per_K2_per_mol_of_atoms": 0.98, "density_g_per_cm3": 6.85, "volume_Å3_per_atom": 29.25, "magnetic_order": "none", "formation_energy_with_spin_orbit_eV_per_atom": -0.771, "band_gap_with_spin_orbit_eV": 0.0, "states_at_fermi_level_with_spin_orbit_per_eV_per_atom": 0.42, "dimensions_of_bonding": 3, "is_polar": false, "nearest_neighbours_Å": {"La–Co": 2.28, "La–Te": 3.35}, "neighbours": {"La1": "3 Co (1 at 2.59 and 2 at 3.04 Å), 2 Te at 3.38 and 3.49 Å and 5 La (1 at 3.58, 2 at 3.68 and 2 at 3.73 Å)", "La2": "2 Co at 3.00 Å (106° apart), 3 Te (1 at 3.35 and 2 at 3.61 Å) and 7 La at 3.44 to 4.02 Å [1 more Co at 3.99 Å]", "La3": "1 Co at 2.28 Å, 4 Te (2 at 3.36 and 2 at 3.41 Å) and 6 La (2 at 4.02, 2 at 4.03 and 2 at 4.05 Å)", "Co": "6 La (1 at 2.28, 1 at 2.59 and 4 at 3.00 to 3.04 Å, the nearest two 180° apart) [octahedron, uneven bonds, angles 72 to 106°]", "Te": "9 La at 3.35 to 3.61 Å"}, "lowest_mixture_of_other_formulas": [{"formula": "La2Te", "space_group": "I4/mmm", "share_of_atoms": 0.6, "formation_energy_eV_per_atom": -1.236, "structure_is_from": "Alexandria"}, {"formula": "LaCo", "space_group": "P6_3/mmc", "share_of_atoms": 0.4, "formation_energy_eV_per_atom": -0.054, "structure_is_from": "our own calculations"}], "energy_above_that_mixture_meV_per_atom": -11}, "structure": {"cell": {"a": 8.187, "b": 4.807, "c": 14.866}, "sites": [["La", "4c", 0.0479, 0.25, 0.0925], ["La", "4c", 0.15, 0.25, 0.5068], ["La", "4c", 0.2887, 0.25, 0.7929], ["Co", "4c", 0.1755, 0.25, 0.9329], ["Te", "4c", 0.4277, 0.25, 0.1824]], "relaxed_in": "r²SCAN+rVV10", "before_relaxation": {"source": "a guess, made by putting other elements into another crystal's structure, and relaxing or resizing it with learned potentials", "space_group": "Pnma", "cell": {"a": 8.351, "b": 4.759, "c": 15.011}, "sites": [["La", "4c", 0.0441, 0.25, 0.092], ["La", "4c", 0.145, 0.25, 0.509], ["La", "4c", 0.285, 0.25, 0.7957], ["Co", "4c", 0.1797, 0.25, 0.9384], ["Te", "4c", 0.4253, 0.25, 0.1822]]}}, "notes_on_the_results": {"notes": ["Through its 2 Te, La1 shares edges with 2 La, and corners with 12 La (La–Te–La 63 to 138°). Through its 3 Te, La2 shares edges with 4 La, and corners with 16 La (La–Te–La 63 to 138°). Through its 4 Te, La3 shares edges with 8 La, and corners with 16 La (La–Te–La 72 to 144°). That count leaves out Co.", "The formation energy is relative to double hcp La, ferromagnetic fcc Co (lower in r²SCAN+rVV10 than its usual form) and trigonal Te.", "The relaxed crystal is itself among the listed phases, one built by analogy with a form of La₃CoSb.", "No lower state came from starting with parallel or opposed spins."], "on_the_method": {"known_error": "On compounds with a large volume per atom in our tests, it missed measured formation enthalpies by 0.06 eV per atom and volumes by 1.7% on average. Its competing phases and elements may have used any of our builds. Put on one zero, their energies agreed within 0.13 meV per atom in nine of ten, but about one magnetic run in fifty ended in another state."}}, "run_times": {"relaxation_and_ground_state": ["The learned potential PET-OMat, first guess at the structure, which DFT may not use (20 atoms): 13 s on 4 vCPUs (AMD EPYC).", "r²SCAN+rVV10 single point (20 atoms, 16 k-points, spin-polarised): 2.3 min on 4 vCPUs (Intel Xeon).", "r²SCAN+rVV10 single point, 12 runs: from 13 s (20 atoms, 80 k-points, light settings) to 2.9 min (40 atoms, 40 k-points, spin-polarised, light settings) on 16 vCPUs, summing to 9.3 min.", "r²SCAN+rVV10 relaxation (20 atoms, 72 k-points, 8 steps): 57 s on 16 vCPUs (Intel Xeon).", "r²SCAN+rVV10 single point with band energies (20 atoms, 80 k-points, bands at 98 k-points): 49 s on 16 vCPUs (AMD EPYC).", "r²SCAN+rVV10 single point with density of states (20 atoms, 30 k-points, 240-point k-mesh for the density of states): 46 s on 16 vCPUs (Intel Xeon).", "r²SCAN+rVV10+SOC single point with density of states (20 atoms, 30 k-points, 240-point k-mesh for the density of states): 1.7 min on 16 vCPUs (AMD EPYC).", "Together these used 3.8 vCPU-hours."]}}